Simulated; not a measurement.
{"fragment": "CH3CH2O", "formula": "C2H5O", "covered_by": "CO*, 10 in the cell, or 9.9 a nm²", "face": "Rh(111)", "about": "Part of a network of reactions for the thermal atomic layer deposition of Rh on itself. The slab was cut from the crystal at rev-vdW-DF2's lattice (a = 3.811 Å), and is 6.6 Å thick, with its lowest 50% of atoms held. In rev-vdW-DF2's tests of this slab with Cl, CO and an adatom, a finer k-mesh than the energies' moved an energy of adsorption by up to 0.01 eV (0.6%), a wider cell (where the site was the same) by 0.04 eV (2.1%), and more held layers by 0.06 eV (3.0%), where the percentages are of those energies' mean size. The clean slab has no moment in rev-vdW-DF2, but r²SCAN+rVV10 has a magnetic state that is 3 meV an atom lower, which isn't used.", "method": "Plane-wave PAW DFT in our DFT code. rev-vdW-DF2 made the structures and vibrations, from starts that learned potentials proposed, and r²SCAN+rVV10, optB88-vdW and RPBE are single points on those structures. optB88-vdW is close kin to rev-vdW-DF2, so their agreement shows little. RPBE has no dispersion, so it binds large fragments too weakly, to the slab and to each other. A star marks what is adsorbed. Energies are electronic, with no zero-point energy unless they say so. PET-MAD ran with D3 dispersion. The slab is Rh64, with its lowest 32 atoms held, in a cell of 1.01 nm² by 25 Å, with a dipole correction. Its k-mesh is 2×2 shifted for structures and 3×3 shifted for energies, which are extrapolated from a Gaussian smearing of 0.2 eV. Each energy had a search for lower electronic states. rev-vdW-DF2's also tested for a magnet, and the other methods have spin only where it found one. In a bond or a structure the slab's atoms are marked (s) and the layer's (l), and z is from the slab's highest atom under the layer alone. Atoms count as bonded within 1.22 times the sum of their covalent radii plus 0.1 Å, and hollows of different stacking aren't told apart. Wavenumbers are with the slab held still, so by the reduced mass the stretch of a bond to one of its atoms is too low, by up to about half where that atom is much the lighter. The layer is held still too, so the stretch of a heavy atom's bond to one of its light atoms can be several times too low. The layer's copies are spectators, and whatever the equation names is added to them. Every structure has that same count, which stay whole on the slab but are arranged anew, and its energy is taken against the layer alone, as its own search arranged it, which needn't be the lowest way. What is added can squeeze the spectators into the rest of a small cell, which can cost more than on a wide face at this coverage. Only a metal atom that is added, bare or in a complex, may bond to spectators, and not if one of its ligands is their like. Any other bond to one counts as another species, and so as another step. Whether such a layer would form, or last at a process's temperature, isn't tested here.", "the_layer_alone_in_rev-vdW-DF2": {"copies_by_their_bonds": {"C to 3 Rh": 6, "C to 2 Rh": 2, "C to 1 Rh": 2}}, "known_errors": ["Against 9 binding energies of H, O and small molecules on Ru, Rh and Ir, derived from measurements, the mean absolute error was 0.33 eV (29% of the mean size) in rev-vdW-DF2, 0.49 (43%) in r²SCAN+rVV10, 0.33 (29%) in optB88-vdW and 0.29 (25%) in RPBE. In rev-vdW-DF2, all of them were too strong. RPBE's error is mostly that of NH₃ and two alkanes, which it binds too weakly or not at all. In rev-vdW-DF2, 7 differences between them of over 0.2 eV (0.61 on average) were 25% off, and 100% had the right sign. So rev-vdW-DF2 missed our pass mark (0.2 eV and 25%, with differences under 50% off and 85% right in sign). Trends between faces are barely tested. No measured case had a halogen, a precursor or a large ligand, or was on Mo or a compound.", "That check is of clean faces. Among spectators only two values were checked, water's binding among O on Ru and CO's barrier to burning among O on Rh (with 0.44 of a layer, against the measured 0.5), and the mean absolute error was 0.18 eV (20% of the mean size) in rev-vdW-DF2, 0.33 (37%) in r²SCAN+rVV10, 0.18 (21%) in optB88-vdW and 0.27 (30%) in RPBE. These are too few for a pass.", "A lower arrangement may exist. A fragment that is no step's reactant has seldom had such a start.", "Of 161 random states and tops on covered faces, a search twice as long from another seed found one lower by over 0.1 eV for 29 (18%), by 1.12 eV at most, and only a higher one for 25. It found one for 1 of the 2 that had none.", "In 14 random cases with no spin in the narrower cells, VASP's r²SCAN+rVV10 gave the saddles' heights over their two ends within 0.008 eV of this program's on average (1.0% of their mean size), and 0.04 eV at worst."], "search": "The learned potential PET-MAD relaxed 72 starts, and then 32 changes to the lowest. Some were set aside, as it bonded to a spectator (6 starts); it broke up (1 start). Another learned potential relaxed the lowest again. DFT relaxed 5 of the proposed structures.", "reaction": "2 CH4(g) + H2O(g) → CH3CH2O* + 2.5 H2(g)", "its_energy_eV": {"covered": {"rev-vdW-DF2": 1.71, "r²SCAN+rVV10": 1.62, "optB88-vdW": 1.54, "RPBE": 3.38, "range": "1.84 eV, 89% of their mean size (0.17 eV without RPBE)", "signs": "agree"}, "clean": {"rev-vdW-DF2": 1.19, "r²SCAN+rVV10": 1.19, "optB88-vdW": 1.1, "RPBE": 2.33}}, "rise_from_the_clean_face_eV": {"rev-vdW-DF2": 0.51, "r²SCAN+rVV10": 0.44, "optB88-vdW": 0.44, "RPBE": 1.05, "range": "0.61 eV, 100% of their mean size (0.07 eV without RPBE)", "signs": "agree"}, "in_rev-vdW-DF2": {"bonded": "O to 3 Rh", "bonded_on_the_clean_face": "O to 3 Rh", "bonds_to_the_slab_Å": {"O8–Rh(s)": [2.08, 2.17, 2.17]}, "own_bonds_Å": {"C1–H2": 1.1, "C1–H3": 1.1, "C1–H4": 1.1, "C1–C5": 1.51, "C5–H6": 1.1, "C5–H7": 1.1, "C5–O8": 1.47}, "bader_charge_e": -0.27, "bader_charges_e": {"C1": 0.03, "H2": 0.03, "H3": 0.03, "H4": 0.04, "C5": 0.4, "H6": 0.07, "H7": 0.07, "O8": -0.92}, "work_function_eV": {"the_layer_alone": 7.07, "with_it": 6.38}, "wavenumbers_cm-1": "94 131 169 209 246 252 380 491 776 789 954 1065 1101 1247 1327 1359 1426 1427 1442 2968 2982 3024 3038 3071", "to_the_nearest_spectators_Å": ["H6–O(l) 2.29", "H7–O(l) 2.30", "H2–O(l) 2.54"], "structure_Å": "C1 0.00 0.00 3.61; H2 0.90 0.61 3.44; H3 -0.90 0.61 3.43; H4 0.00 -0.31 4.66; C5 0.00 -1.24 2.75; H6 0.90 -1.86 2.92; H7 -0.89 -1.86 2.92; O8 0.00 -0.89 1.32; Rh(s) 0.00 -2.29 -0.21; Rh(s) -1.33 0.01 -0.13; Rh(s) 1.35 0.01 -0.12; O(l) 2.88 -0.79 2.52; O(l) -2.88 -0.79 2.52; O(l) 2.68 2.34 2.93"}, "run_times": ["a search for a fragment's layers with the learned potential PET-MAD (104 atoms): 1,546 s on 16 vCPUs (AMD EPYC).", "anneals by molecular dynamics, and relaxations with a learned potential, and not DFT (84 atoms): 80 s on one shared H100.", "relaxations with a learned potential, and not DFT, 2 runs (84 to 92 atoms): 2 to 4 s each on one shared H100.", "rev-vdW-DF2 relaxation of a slab in our DFT code, 9 runs (84 to 92 atoms): 51 to 245 s each on 16 vCPUs (AMD EPYC, Intel Xeon).", "rev-vdW-DF2 single point on a slab in our DFT code, with a search for lower electronic states, 3 runs (84 to 92 atoms): 80 to 2,521 s each on 16 vCPUs (AMD EPYC, Intel Xeon).", "a search for a fragment's poses with the learned potential PET-MAD (72 atoms): 486 s on 16 vCPUs (AMD EPYC).", "a search for a fragment's poses among spectators with the learned potential PET-MAD (92 atoms): 343 s on 16 vCPUs (AMD EPYC).", "r²SCAN+rVV10 single point on a slab in our DFT code, with a search for lower electronic states, 2 runs (84 to 92 atoms): 171 to 341 s each on 16 vCPUs (AMD EPYC, Intel Xeon).", "optB88-vdW single point on a slab in our DFT code, with a search for lower electronic states, 2 runs (84 to 92 atoms): 48 to 76 s each on 16 vCPUs (AMD EPYC).", "RPBE single point on a slab in our DFT code, with a search for lower electronic states, 2 runs (84 to 92 atoms): 43 to 61 s each on 16 vCPUs (AMD EPYC).", "rev-vdW-DF2 force constants of an adsorbate by finite differences in our DFT code, 2 runs (92 atoms): 357 to 377 s each on 16 vCPUs (AMD EPYC)."]}